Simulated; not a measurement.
{"title": "First ligand exchange, on AlN(10-10), with one NH₂ on each top Al and one H on each top N: ZnEt₂ binds at N–H and loses Et as C₂H₆", "sort": "first ligand exchange", "process": "Steps of this sort occur in a precursor's half-cycle of atomic layer deposition. These molecules and this surface are one of many combinations that were calculated for comparison, and need not be a working process.", "equation": "N–H* + ZnEt₂ → N–ZnEt* + C₂H₆", "notation": "A star marks what is bound to the surface. Et is ethyl.", "surface": "AlN(10-10), with one NH₂ on each top Al and one H on each top N", "molecules": ["ZnEt₂, diethylzinc (DEZ)", "C₂H₆, ethane"], "series": [{"series": "on several surfaces: ZnEt₂ binds at X–H and loses Et as C₂H₆", "what_changes": "the surface", "here": "AlN(10-10), with one NH₂ on each top Al and one H on each top N"}], "method": {"slab": "The slab was cut from the bulk crystal, with 4 bilayers and the same ending on its back. That and the lowest 2 bilayers are held. The best arrangements from annealing with the learned potential PET-MAD-S were at most 0.01 eV lower in DFT. The cell has r²SCAN+rVV10's own lattice constants. For this record DFT relaxed all but the 72 held atoms of the slab's 144 (Al₄₈N₆₀H₃₆), in a periodic cell of 10.56 by 9.95 Å at 118° (0.93 nm²) that is 30 Å high.", "dft": "Plane-wave PAW DFT in our DFT code, with a cutoff of 510 eV (around which the plane waves fade out), the Γ point alone, Gaussian smearing of 0.01 eV and a dipole correction. Each gas is one molecule in a box, at the same cutoff. Structures were converged on r²SCAN+rVV10's own forces, to 0.03 eV/Å unless a doubt says otherwise, by our optimiser, in which a learned potential only chooses the next point. Each energy is then a single point with a search for lower electronic states, magnetic ones included. The values in HSE06-D3(BJ), rev-vdW-DF2, RPBE and ωB97M-V are such single points on r²SCAN+rVV10's structures, and not those methods' own minima or saddles. RPBE has no dispersion term, so can put a state that dispersion binds, as it does a large adsorbed molecule, far too high.", "search": "Paths were searched with the potential PET-MAD (PET-MAD-S 1.6, learned from r²SCAN without spin), with D3(BJ) added. From 28 choices of reacting atoms it relaxed 220 poses with the bonds half made, tried to climb from 33 of them to saddles, and drove the bonds from 20 other starts, and found 32 paths, repeats included. The choices were of these sorts: at an NH₂ bonded to one Al, with that group's own hydrogen; at an NH bonded to three Al, with that group's own hydrogen; at an NH₂ bonded to one Al, with the proton of a neighbour, an NH₂ bonded to one Al; at an NH bonded to three Al, with the proton of a neighbour, an NH₂ bonded to one Al; at an NH₂ bonded to one Al, with the proton of a neighbour, an NH bonded to three Al; at an NH bonded to three Al, with the proton of a neighbour, an NH bonded to three Al; at an NH bonded to three Al, with that group's own hydrogen, from a start that also touches an NH₂ bonded to one Al; at an NH₂ bonded to one Al, with that group's own hydrogen, from a start that also touches an NH bonded to three Al; and 2 more. A second learned potential made 192 further searches for saddles and relaxed 200 poses of the adsorbed gas. The path that is given began as the second potential's proposal. 8 of the lowest paths were then tried in DFT. The record gives one that runs downhill from the gas if there is one, and otherwise the lowest, preferring those without side reactions. Each saddle has a negative curvature in DFT, and was followed down on both sides. A lower path, or another reaction altogether, may exist. Any barrier between the gas and the path's start wasn't searched for in DFT.", "zero_point_terms": "They are harmonic, from the vibrations of 20 atoms at and around the reacting bonds, with all the others held. Each is for r²SCAN+rVV10's own states, and needn't suit a method whose value is between others. None is given for a value whose free molecule isn't wholly among those atoms.", "warnings": "The optimiser's points go through the program's interface for dynamics, which can warn of a trajectory's energy whenever the search jumps to an unrelated structure. A real change of electronic state at a given structure shows against its single point, and is then listed as a doubt."}, "known_errors": ["This sort of step missed our check against measurements. Against 4 measured apparent activation energies, of silanes with silica's OH and of water with Al–CH₃, with zero-point terms added, r²SCAN+rVV10 was off by 0.27 eV on average (31% of their mean size), and too low in 2. On the same structures the error was 0.26 eV (30%) in HSE06-D3(BJ), 0.28 eV (33%) in rev-vdW-DF2, 0.48 eV (56%) in RPBE. Of 5 differences over 0.3 eV between those cases, r²SCAN+rVV10 had the right sign in 3, and was off by 0.45 eV (55%) on average. One reference was measured in supercritical CO₂, and one is our slope through two measured rates. No barrier of a metal precursor, or on a nitride, was checked. As a rough test of energies, one molecule's ligand exchanges in r²SCAN+rVV10 released this share of a whole cycle's measured heat, which includes the film's condensation: 72% for Al₂O₃.", "In 97 random steps of this kind, searched with one potential, a second search with twice the tries found a path more than 0.1 eV lower, or one with no barrier, in 16, where barriers averaged 0.9 eV. Three slower ones hadn't ended, and neither search can find a mechanism that wasn't among its routes.", "On our structures, mostly of non-metals, VASP's single points repeated 133 of r²SCAN+rVV10's barriers to 0.008 eV on average (1% of their mean size), and 159 reaction energies to 0.012 eV (1%). A finer k-mesh moved such values by under 0.01 eV on average (under 1%), and by 0.17 eV at most.", "Energies are electronic ones, extrapolated to no smearing, with no zero-point, thermal or entropy terms and no spin–orbit coupling. They hold for this slab and coverage, and the slab's size wasn't varied for this case."], "reacting_bonds": {"site_and_mechanism": "at an NH bonded to three Al, with the proton of a neighbour, an NH₂ bonded to one Al", "bonds_to_form": ["H105–C154", "Zn145–N94"], "bonds_to_break": ["N103–H105", "Zn145–C154"], "pairs_that_the_search_drew_together": ["H118–N103"], "bonds_free_to_break_or_stay": ["N94–H118"]}, "outcome": "Two saddles were found on the path.", "values": [{"quantity": "barrier", "definition": "The energy of saddle 2 less that of the path's start. It's the path's largest rise from a minimum to a later saddle.", "eV": {"r²SCAN+rVV10": 0.54, "HSE06-D3(BJ)": 0.6, "rev-vdW-DF2": 0.66, "RPBE": 1.05, "ωB97M-V": 0.71}, "agreement": "The slab's 4 methods with dispersion span 0.17 eV, or 31% of r²SCAN+rVV10's value.", "zero_point_term_to_add_eV": {"r²SCAN+rVV10": -0.07}}, {"quantity": "saddle's energy from the gas", "definition": "The energy of saddle 2 less that of the reactants apart. It's negative where the saddle lies below the gas's level.", "eV": {"r²SCAN+rVV10": -0.22, "HSE06-D3(BJ)": -0.22, "rev-vdW-DF2": 0.17, "RPBE": 1.6, "ωB97M-V": -0.06}, "agreement": "The slab's 4 methods with dispersion disagree on the sign, and span 0.39 eV, or 177% of r²SCAN+rVV10's value. RPBE, without dispersion, has the opposite sign to r²SCAN+rVV10."}, {"quantity": "reverse barrier", "definition": "The energy of saddle 2 less that of the path's end. It's the largest such rise on the way back from the path's end.", "eV": {"r²SCAN+rVV10": 1.62, "HSE06-D3(BJ)": 1.67, "rev-vdW-DF2": 1.65, "RPBE": 1.92, "ωB97M-V": 1.78}, "agreement": "The slab's 4 methods with dispersion span 0.16 eV, or 10% of r²SCAN+rVV10's value.", "zero_point_term_to_add_eV": {"r²SCAN+rVV10": -0.12}}, {"quantity": "largest rise", "definition": "Each method's own largest rise from one state to a later one, between the reactants and the products, among the states that it calculated. In r²SCAN+rVV10 it's from the path's start to saddle 2.", "eV": {"r²SCAN+rVV10": 0.54, "HSE06-D3(BJ)": 0.6, "rev-vdW-DF2": 0.66, "RPBE": 1.6, "ωB97M-V": 0.71}, "agreement": "The slab's 4 methods with dispersion span 0.17 eV, or 31% of r²SCAN+rVV10's value.", "zero_point_term_to_add_eV": {"r²SCAN+rVV10": -0.07}}, {"quantity": "adsorption energy", "definition": "The energy of the path's start less that of the reactants apart. It's negative where the gas binds, before it reacts. Only places near the reacting sites were searched.", "eV": {"r²SCAN+rVV10": -0.76, "HSE06-D3(BJ)": -0.82, "rev-vdW-DF2": -0.5, "RPBE": 0.54, "ωB97M-V": -0.77}, "agreement": "The slab's 4 methods with dispersion agree on the sign, and span 0.32 eV, or 42% of r²SCAN+rVV10's value. RPBE, without dispersion, has the opposite sign to r²SCAN+rVV10."}, {"quantity": "reaction energy", "definition": "The energy of the products apart less that of the reactants apart. It's negative where the step releases energy. The surface after was relaxed from this path's end, and may not be in its lowest form.", "eV": {"r²SCAN+rVV10": -1.55, "HSE06-D3(BJ)": -1.61, "rev-vdW-DF2": -1.25, "RPBE": -0.61, "ωB97M-V": -1.53}, "agreement": "The slab's 4 methods with dispersion agree on the sign, and span 0.36 eV, or 23% of r²SCAN+rVV10's value. RPBE, without dispersion, has the same sign as r²SCAN+rVV10."}, {"quantity": "reaction energy to the lowest product found", "definition": "The same equation's energy, to the lowest product of a separate search over sites and conformers, which a learned potential proposed and DFT relaxed. No path to that product was calculated. This case's series take this value. Its route or site, before it relaxed: at an NH bonded to three Al, with that group's own hydrogen, from a start that also touches an NH₂ bonded to one Al. In it N95 is bonded to Al78, Al73, Al89 and Zn145; N106 is bonded to H107, H108 and Al88; Zn145 is bonded to C147, N95 and N112.", "eV": {"r²SCAN+rVV10": -1.63, "HSE06-D3(BJ)": -1.69, "rev-vdW-DF2": -1.34, "RPBE": -0.73, "ωB97M-V": -1.6}, "agreement": "The slab's 4 methods with dispersion agree on the sign, and span 0.35 eV, or 21% of r²SCAN+rVV10's value. RPBE, without dispersion, has the same sign as r²SCAN+rVV10."}, {"quantity": "reaction energy before anything leaves", "definition": "The energy of the path's end less that of the reactants apart.", "eV": {"r²SCAN+rVV10": -1.84, "HSE06-D3(BJ)": -1.89, "rev-vdW-DF2": -1.48, "RPBE": -0.33, "ωB97M-V": -1.84}, "agreement": "The slab's 4 methods with dispersion agree on the sign, and span 0.41 eV, or 22% of r²SCAN+rVV10's value. RPBE, without dispersion, has the same sign as r²SCAN+rVV10."}, {"quantity": "desorption energy of what leaves", "definition": "The energy of the products apart less that of the path's end. It includes the surface's relaxation afterwards, and no barrier to it was searched for.", "eV": {"r²SCAN+rVV10": 0.29, "HSE06-D3(BJ)": 0.28, "rev-vdW-DF2": 0.23, "RPBE": -0.28, "ωB97M-V": 0.31}, "agreement": "The slab's 4 methods with dispersion agree on the sign, and span 0.08 eV, or 28% of r²SCAN+rVV10's value. RPBE, without dispersion, has the opposite sign to r²SCAN+rVV10.", "zero_point_term_to_add_eV": {"r²SCAN+rVV10": -0.03}}], "rate_constants": {"about": "log₁₀ of rates in s⁻¹ over one saddle at one site, by harmonic transition-state theory. Each takes its method's energies, and r²SCAN+rVV10's quantum vibrations of the atoms that the zero-point terms cover, with those under 50 cm⁻¹ raised to that. The spread is that of the methods with dispersion. It isn't the whole error, since tunnelling, other paths, anharmonic motion and the other atoms' entropy are left out. None is given where a barrier is too low for the theory, or from a molecule that the method binds by under 3kT. They haven't been checked against measurements, and aren't rates of growth or etching.", "tables": [{"of": "From the path's start over saddle 2. The molecule can desorb instead, so this doesn't rank gases by how readily they react.", "rates": [{"celsius": 100, "log10_per_second": {"r²SCAN+rVV10": 5.9, "HSE06-D3(BJ)": 5.1, "rev-vdW-DF2": 4.2, "RPBE": null, "ωB97M-V": 3.6}, "spread_in_decades": 2.3}, {"celsius": 200, "log10_per_second": {"r²SCAN+rVV10": 7.2, "HSE06-D3(BJ)": 6.6, "rev-vdW-DF2": 5.9, "RPBE": null, "ωB97M-V": 5.4}, "spread_in_decades": 1.8}, {"celsius": 300, "log10_per_second": {"r²SCAN+rVV10": 8.1, "HSE06-D3(BJ)": 7.6, "rev-vdW-DF2": 7.0, "RPBE": null, "ωB97M-V": 6.6}, "spread_in_decades": 1.5}, {"celsius": 400, "log10_per_second": {"r²SCAN+rVV10": 8.7, "HSE06-D3(BJ)": 8.3, "rev-vdW-DF2": 7.8, "RPBE": null, "ωB97M-V": 7.4}, "spread_in_decades": 1.3}]}, {"of": "Backwards from the path's end over saddle 2. The molecule can desorb instead, so this doesn't rank gases by how readily they react.", "rates": [{"celsius": 100, "log10_per_second": {"r²SCAN+rVV10": -8.7, "HSE06-D3(BJ)": -9.3, "rev-vdW-DF2": -9.1, "RPBE": null, "ωB97M-V": -10.9}, "spread_in_decades": 2.2}, {"celsius": 200, "log10_per_second": {"r²SCAN+rVV10": -4.4, "HSE06-D3(BJ)": -4.9, "rev-vdW-DF2": -4.7, "RPBE": null, "ωB97M-V": -6.1}, "spread_in_decades": 1.7}, {"celsius": 300, "log10_per_second": {"r²SCAN+rVV10": -1.6, "HSE06-D3(BJ)": -2.1, "rev-vdW-DF2": -1.9, "RPBE": null, "ωB97M-V": -3.1}, "spread_in_decades": 1.5}, {"celsius": 400, "log10_per_second": {"r²SCAN+rVV10": 0.3, "HSE06-D3(BJ)": 0.0, "rev-vdW-DF2": 0.1, "RPBE": null, "ωB97M-V": -0.9}, "spread_in_decades": 1.2}]}]}, "notes": ["Where two minima follow each other on the path, the saddle between them wasn't located. They can differ in conformation or in bonding."], "states": {"about": "All of these are r²SCAN+rVV10's, unless a key names another method. An atom's number is its place in the cell, and a bonded neighbour is any atom within about 1.3 times the sum of the covalent radii, which at a saddle can be a mere contact. Energies count from the surface before the step, with any arriving gas far away. An imaginary wavenumber is from DFT's curvature along a direction that the optimiser's model gave, so its size is a lower limit. Stiff vibrations are the harmonic ones above 1300 cm⁻¹, of the atoms around the reacting bonds alone. A slab's gap and edges are those of the whole thin slab at its k-points, surface states and underside included, so they aren't the material's own. Where a molecule has no bound empty level, its LUMO is a state of its box. The dipole is the whole cell's, and is positive where its positive end is on top.", "in_order": [{"state": "the surface before the step", "is": "a minimum", "lengths_Å": {"N103–H105": 1.01, "H118–N103": 2.26, "N94–H118": 1.03}, "stiff_vibrations_per_cm": [1579, 3322, 3475, 3580], "bonded_neighbours_Å": {"N94": "H118 1.03, Al75 1.88, Al77 1.88, Al88 1.90", "N103": "H105 1.01, H104 1.01, Al87 1.83", "H105": "N103 1.01", "H118": "N94 1.03"}, "bader_charges_e": {"N94": -2.1, "N103": -1.55, "H105": 0.35, "H118": 0.4}, "gap_eV": {"r²SCAN+rVV10": 4.15, "HSE06-D3(BJ)": 4.92}, "band_edges_from_the_vacuum_eV": {"r²SCAN+rVV10": {"highest_filled": -5.27, "lowest_empty": -1.12}, "HSE06-D3(BJ)": {"highest_filled": -5.92, "lowest_empty": -1.0}}, "dipole_e_Å": 0.0}, {"state": "the arriving gas", "is": "a molecule of ZnC₄H₁₀", "lengths_Å": {"Zn145–C154": 1.93}, "bonded_neighbours_Å": {"Zn145": "C147 1.93, C154 1.93", "C154": "H159 1.10, H158 1.10, C153 1.53, Zn145 1.93"}, "bader_charges_e": {"Zn145": 0.78, "C154": -0.31}, "homo_lumo_gap_eV": {"r²SCAN+rVV10": 5.15, "HSE06-D3(BJ)": 5.59}}, {"state": "the path's start", "is": "a minimum", "energy_eV": -0.76, "lengths_Å": {"H105–C154": 3.21, "Zn145–N94": 3.34, "N103–H105": 1.01, "Zn145–C154": 1.98, "H118–N103": 2.06, "N94–H118": 1.04}, "bonded_neighbours_Å": {"N94": "H118 1.04, Al75 1.87, Al77 1.87, Al88 1.88", "N103": "H104 1.01, H105 1.01, Al87 1.82", "H105": "N103 1.01", "H118": "N94 1.04", "Zn145": "C154 1.98, C147 1.98, N106 2.21", "C154": "H158 1.10, H159 1.10, C153 1.53, Zn145 1.98"}, "bader_charges_e": {"N94": -2.13, "N103": -1.57, "H105": 0.38, "H118": 0.41, "Zn145": 0.87, "C154": -0.3, "sum over the atoms from the gas": -0.1}, "gap_eV": {"r²SCAN+rVV10": 3.37, "HSE06-D3(BJ)": 4.0}, "dipole_e_Å": -0.41, "other_bonds_since_the_reactants": "N106–Zn145 formed"}, {"state": "saddle 1", "is": "a saddle", "energy_eV": -0.42, "lengths_Å": {"H105–C154": 3.03, "Zn145–N94": 3.23, "N103–H105": 1.02, "Zn145–C154": 1.99, "H118–N103": 1.32, "N94–H118": 1.34}, "angles_deg": {"N103–H105–C154": 117, "Zn145–C154–H105": 74, "C154–Zn145–N94": 105, "H118–N94–Zn145": 54}, "imaginary_wavenumber_per_cm": 1220, "bonded_neighbours_Å": {"N94": "H118 1.34, Al75 1.85, Al77 1.85, Al88 1.86", "N103": "H104 1.02, H105 1.02, H118 1.32, Al87 1.87", "H105": "N103 1.02", "H118": "N103 1.32, N94 1.34", "Zn145": "C154 1.99, C147 1.99, N106 2.15", "C154": "H158 1.10, H159 1.10, C153 1.53, Zn145 1.99"}, "bader_charges_e": {"N94": -2.31, "N103": -1.5, "H105": 0.41, "H118": 0.48, "Zn145": 0.89, "C154": -0.3}, "gap_eV": {"r²SCAN+rVV10": 3.42, "HSE06-D3(BJ)": 4.08}, "dipole_e_Å": -0.31, "other_bonds_since_the_reactants": "N106–Zn145 formed"}, {"state": "intermediate 1", "is": "a minimum", "energy_eV": -0.74, "lengths_Å": {"H105–C154": 3.46, "Zn145–N94": 2.87, "N103–H105": 1.03, "Zn145–C154": 2.01, "H118–N103": 1.02, "N94–H118": 2.49}, "other_bonds_since_the_reactants": "N106–Zn145 formed"}, {"state": "intermediate 2", "is": "a minimum", "energy_eV": -0.74, "lengths_Å": {"H105–C154": 2.72, "Zn145–N94": 2.45, "N103–H105": 1.03, "Zn145–C154": 2.03, "H118–N103": 1.04, "N94–H118": 3.85}, "other_bonds_since_the_reactants": "N106–Zn145 formed"}, {"state": "saddle 2", "is": "a saddle", "energy_eV": -0.22, "lengths_Å": {"H105–C154": 1.51, "Zn145–N94": 2.11, "N103–H105": 1.31, "Zn145–C154": 2.21, "H118–N103": 1.02, "N94–H118": 3.71}, "angles_deg": {"N103–H105–C154": 163, "Zn145–C154–H105": 62, "C154–Zn145–N94": 110, "H118–N94–Zn145": 54}, "imaginary_wavenumber_per_cm": 1239, "bonded_neighbours_Å": {"N94": "Al77 1.84, Al75 1.85, Al88 1.86, Zn145 2.11", "N103": "H104 1.02, H118 1.02, H105 1.31, Al87 1.89", "H105": "N103 1.31", "H118": "N103 1.02", "Zn145": "C147 2.01, C154 2.21, N94 2.11, N106 2.17", "C154": "H159 1.10, H158 1.10, C153 1.53, Zn145 2.21"}, "bader_charges_e": {"N94": -2.35, "N103": -1.45, "H105": 0.38, "H118": 0.41, "Zn145": 0.99, "C154": -0.33}, "gap_eV": {"r²SCAN+rVV10": 3.69, "HSE06-D3(BJ)": 4.36}, "dipole_e_Å": -0.13, "other_bonds_since_the_reactants": "N106–Zn145 formed"}, {"state": "the path's end", "is": "a minimum", "energy_eV": -1.84, "lengths_Å": {"H105–C154": 1.1, "Zn145–N94": 1.99, "N103–H105": 3.31, "Zn145–C154": 3.58, "H118–N103": 1.01, "N94–H118": 3.92}, "bonded_neighbours_Å": {"N94": "Al77 1.86, Al75 1.86, Al88 1.87, Zn145 1.99", "N103": "H118 1.01, H104 1.03, Al87 1.87, Zn145 2.06", "H105": "C154 1.10", "H118": "N103 1.01", "Zn145": "C147 1.98, N94 1.99, N103 2.06", "C154": "H158 1.09, H159 1.09, H105 1.10, C153 1.52"}, "bader_charges_e": {"N94": -2.31, "N103": -1.53, "H105": -0.04, "H118": 0.37, "Zn145": 0.96, "C154": 0.05}, "gap_eV": {"r²SCAN+rVV10": 4.07, "HSE06-D3(BJ)": 4.88}, "dipole_e_Å": 0.02, "other_bonds_since_the_reactants": "N103–Zn145 formed"}, {"state": "the surface after the step", "is": "a minimum", "lengths_Å": {"Zn145–N94": 1.98, "H118–N103": 1.01, "N94–H118": 3.92}, "stiff_vibrations_per_cm": [1446, 1538, 2970, 3002, 3294, 3543], "bonded_neighbours_Å": {"N94": "Al77 1.86, Al75 1.86, Al88 1.87, Zn145 1.98", "N103": "H118 1.01, H104 1.03, Al87 1.86, Zn145 2.06", "H118": "N103 1.01", "Zn145": "N94 1.98, N103 2.06, C147 1.98"}, "bader_charges_e": {"N94": -2.31, "N103": -1.53, "H118": 0.37, "Zn145": 0.96}, "gap_eV": {"r²SCAN+rVV10": 4.04, "HSE06-D3(BJ)": 4.83}, "band_edges_from_the_vacuum_eV": {"r²SCAN+rVV10": {"highest_filled": -5.32, "lowest_empty": -1.28}, "HSE06-D3(BJ)": {"highest_filled": -5.99, "lowest_empty": -1.15}}, "dipole_e_Å": -0.02, "other_bonds_since_the_reactants": "N103–Zn145 formed"}, {"state": "the leaving gas", "is": "a molecule of C₂H₆", "lengths_Å": {"H105–C154": 1.09}, "bonded_neighbours_Å": {"H105": "C154 1.09", "C154": "H159 1.09, H158 1.09, H105 1.09, C153 1.52"}, "bader_charges_e": {"H105": -0.02, "C154": 0.06}, "homo_lumo_gap_eV": {"r²SCAN+rVV10": 8.37, "HSE06-D3(BJ)": 8.77}}]}, "structures": {"about": "Positions in Å of the reacting groups and the atoms that hold them, with the vacuum along +z. The slab is periodic in its plane, so two bonded atoms may be printed a cell apart. The minima and saddles are r²SCAN+rVV10's.", "the path's start": "Al75 0.39 5.87 16.58; Al77 3.12 7.33 16.58; Al87 0.62 8.73 17.55; Al88 2.94 4.38 17.53; N94 2.05 6.04 17.41; N103 0.94 8.11 19.22; H104 1.59 8.62 19.81; H105 0.13 7.83 19.77; N106 3.14 3.99 19.35; H118 1.82 6.48 18.32; Zn145 2.31 5.52 20.70; C146 4.59 6.35 22.38; C147 3.69 6.84 21.24; H148 5.30 7.12 22.73; H149 4.00 6.06 23.25; H150 5.18 5.48 22.11; H151 4.33 7.19 20.41; H152 3.14 7.73 21.58; C153 -0.10 6.07 22.25; C154 0.48 5.03 21.28; H155 -0.13 7.07 21.81; H156 -1.12 5.83 22.57; H157 0.51 6.15 23.15; H158 0.50 4.05 21.79; H159 -0.21 4.88 20.44", "saddle 1": "Al75 0.42 5.87 16.59; Al77 3.11 7.30 16.59; Al87 0.62 8.73 17.48; Al88 2.91 4.45 17.54; N94 2.03 6.08 17.47; N103 1.06 7.89 19.09; H104 1.73 8.38 19.67; H105 0.25 7.59 19.64; N106 3.17 3.95 19.34; H118 1.61 6.87 18.46; Zn145 2.35 5.47 20.62; C146 4.56 6.35 22.37; C147 3.68 6.83 21.21; H148 5.24 7.12 22.75; H149 3.94 6.04 23.22; H150 5.17 5.49 22.11; H151 4.34 7.20 20.40; H152 3.11 7.71 21.54; C153 -0.03 6.11 22.21; C154 0.51 5.04 21.25; H155 -0.06 7.10 21.75; H156 -1.03 5.90 22.58; H157 0.62 6.21 23.09; H158 0.51 4.08 21.78; H159 -0.20 4.89 20.43", "saddle 2": "Al75 0.45 5.88 16.64; Al77 3.10 7.29 16.62; Al87 0.60 8.73 17.54; Al88 2.93 4.40 17.45; N94 2.08 6.05 17.49; N103 0.69 8.33 19.39; H104 -0.19 8.60 19.81; H105 0.79 7.11 19.87; N106 3.16 4.03 19.26; H118 1.44 8.89 19.80; Zn145 2.50 6.07 19.56; C146 3.98 6.08 22.07; C147 3.68 7.02 20.89; H148 4.56 6.57 22.86; H149 3.05 5.72 22.53; H150 4.54 5.19 21.77; H151 4.63 7.43 20.52; H152 3.12 7.87 21.28; C153 0.24 6.67 21.99; C154 0.64 5.89 20.74; H155 -0.54 7.41 21.78; H156 -0.14 6.03 22.79; H157 1.09 7.22 22.39; H158 1.31 5.08 21.07; H159 -0.22 5.32 20.34", "the path's end": "Al75 0.43 5.88 16.63; Al77 3.11 7.30 16.60; Al87 0.59 8.76 17.51; Al88 2.92 4.39 17.54; N94 2.07 6.05 17.50; N103 0.69 8.17 19.28; H104 -0.19 7.73 19.56; H105 0.50 5.15 20.62; N106 3.15 3.69 19.23; H118 0.95 8.87 19.97; Zn145 2.14 6.71 19.37; C146 3.49 5.71 21.97; C147 3.23 6.88 21.02; H148 3.89 6.05 22.93; H149 2.58 5.14 22.19; H150 4.22 5.01 21.56; H151 4.20 7.32 20.75; H152 2.70 7.67 21.58; C153 -0.30 6.16 22.38; C154 -0.13 4.94 21.49; H155 -0.76 6.98 21.82; H156 -0.92 5.94 23.24; H157 0.67 6.52 22.74; H158 0.34 4.11 22.04; H159 -1.09 4.58 21.12"}, "run_times": ["search for the step's paths with the learned potential PET-MAD and D3(BJ) (159 atoms): 8,449 s on 16 vCPUs (AMD EPYC).", "first guesses at the step's saddles with the learned potential PET-MAD and D3(BJ) (159 atoms): 715 s on 16 vCPUs (AMD EPYC).", "searches for saddles and their ends with a learned potential, and not DFT, 3 runs (159 atoms): 40 to 369 s each on one shared H100.", "turning groups about their bonds, with no energies: 5 s on 4 vCPUs (AMD EPYC).", "relaxations with a learned potential, and not DFT, 2 runs (151 to 159 atoms): 25 to 45 s each on one shared H100.", "checks of the proposed structures with the learned potential PET-MAD and D3(BJ), 2 runs (159 atoms): 120 to 195 s each on 8 vCPUs (AMD EPYC, Intel Xeon).", "r²SCAN+rVV10 relaxation in our DFT code, with the learned potential PET-MAD choosing the steps, 11 runs (144 to 159 atoms): 32 to 276 s each on 16 vCPUs (AMD EPYC, Intel Xeon).", "r²SCAN+rVV10 single point in our DFT code, with a search for lower electronic states, 17 runs (144 to 159 atoms): 32 to 165 s each on 16 vCPUs (AMD EPYC, AMD EPYC 9755, Intel Xeon).", "r²SCAN+rVV10 relaxation of a molecule in our DFT code, with the learned potential PET-MAD choosing the steps, 3 runs (8 to 15 atoms): 20 to 37 s each on 8 vCPUs (AMD EPYC).", "r²SCAN+rVV10 single point of a molecule in our DFT code, with a search for lower electronic states, 3 runs (8 to 15 atoms): 15 to 30 s each on 8 vCPUs (AMD EPYC).", "r²SCAN+rVV10 search for saddles and their ends in our DFT code, with the learned potential PET-MAD choosing the steps, 3 runs (159 atoms): 498 to 1,514 s each on 16 vCPUs (AMD EPYC, Intel Xeon).", "search for the lowest product with the learned potential PET-MAD and D3(BJ) (159 atoms): 891 s on 16 vCPUs (AMD EPYC).", "rev-vdW-DF2 single point in our DFT code, with a search for lower electronic states, 2 runs (144 to 151 atoms): 37 to 93 s each on 16 vCPUs (AMD EPYC).", "RPBE single point in our DFT code, with a search for lower electronic states, 2 runs (144 to 151 atoms): 17 to 50 s each on 16 vCPUs (AMD EPYC, Intel Xeon).", "HSE06-D3(BJ) single point in our DFT code, with a search for lower electronic states (151 atoms): 22 s on one H100.", "ωB97M-V single point in our DFT code, with a search for lower electronic states (151 atoms): 27 s on one H100.", "rev-vdW-DF2 single point of a molecule in our DFT code, with a search for lower electronic states, 2 runs (8 to 15 atoms): 22 to 25 s each on 8 vCPUs (Intel Xeon).", "RPBE single point of a molecule in our DFT code, with a search for lower electronic states, 2 runs (8 to 15 atoms): 9 to 13 s each on 8 vCPUs (AMD EPYC, Intel Xeon).", "HSE06-D3(BJ) single point of a molecule in our DFT code, with a search for lower electronic states, 2 runs (8 to 15 atoms): 23 to 45 s each on 8 vCPUs (Intel Xeon).", "ωB97M-V single point of a molecule in our DFT code, with a search for lower electronic states, 2 runs (8 to 15 atoms): 50 to 111 s each on 8 vCPUs (AMD EPYC, Intel Xeon).", "HSE06-D3(BJ) single point in our DFT code, with a search for lower electronic states (144 atoms): 16 s on one H200.", "ωB97M-V single point in our DFT code, with a search for lower electronic states (144 atoms): 23 s on one H200.", "rev-vdW-DF2 single points on 5 structures in our DFT code, with a search for lower electronic states (159 atoms): 170 s on 16 vCPUs (AMD EPYC).", "RPBE single points on 5 structures in our DFT code, with a search for lower electronic states (159 atoms): 329 s on 16 vCPUs (Intel Xeon).", "HSE06-D3(BJ) single points on 5 structures in our DFT code, with a search for lower electronic states (159 atoms): 58 s on one H100.", "ωB97M-V single points on 5 structures in our DFT code, with a search for lower electronic states (159 atoms): 119 s on one H100.", "r²SCAN+rVV10 force constants by finite differences in our DFT code, 6 runs (144 to 159 atoms): 410 to 1,661 s each on 16 vCPUs (AMD EPYC, Intel Xeon).", "r²SCAN+rVV10 force constants by finite differences in our DFT code, 2 runs (8 to 15 atoms): 132 to 763 s each on 8 vCPUs (AMD EPYC, Intel Xeon)."]}